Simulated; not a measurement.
{"formula": "IrAs3", "space_group": "Im-3", "property": "surface energy and band edges", "of": {"face": "(3 1 0)", "terminations": ["As, with 2 As at 0.19 Å and 2 As at 0.47 Å beneath it as cut", "As, with 2 Ir at 1.11 Å beneath it as cut"]}, "method": {"name": "r²SCAN on a slab, with HSE06 for the band edges that are marked so", "program": "dft", "known_error": "In our tests on ten faces, ionisation energies were on average 0.4 eV off in HSE06 and 0.8 in r²SCAN, and up to 1.1 and 1.7 too low (MgO), and seven faces' affinities 0.3 and 0.4 eV off on average, and up to 0.9 and 1.2; the surface energy is untested."}, "notes": ["The band edges given are the crystal's own.", "Broken As–As bonds may be left dangling, and a face that rebonds can have a far lower energy and other band edges.", "The surface stress is rough: in our test on one face of a metal, it went from 0.8 to 1.9 N/m with the mesh and the thickness.", "The cut isn't flat, but goes round some atoms.", "The slab's two sides differ, so its energy and stress are their means, and any pair of numbers is in the order of the terminations.", "The slab is bare and stoichiometric. A learned potential (PET-OMat) chose its cut and starting positions, from which r²SCAN relaxed it, with its middle held. A reconstruction may have been missed.", "The values leave out spin–orbit coupling."], "caution": "Some of these results are doubtful; see the notes after them.", "structure": {"cell": {"a": 8.514}, "sites": [["Ir", "8c", 0.25, 0.25, 0.25], ["As", "24g", 0, 0.1451, 0.3479]], "relaxed_in": "r²SCAN", "starting_structure": "a measured one from the Crystallography Open Database", "slab": {"atoms": 96, "thickness_A": 16.2, "surface_cell": {"a": 8.51, "b": 14.12, "gamma": 107.5}}}, "values": {"mean_surface_energy_J_per_m2": 1.43, "ionisation_energy_eV": [4.5, 4.38], "electron_affinity_eV": [4.1, 3.99], "ionisation_energy_hse06_eV": [4.63, 4.52], "electron_affinity_hse06_eV": [3.88, 3.76], "work_function_eV": [4.99, 4.88], "mean_tensile_surface_stress_averaged_over_directions_N_per_m": -0.2, "outer_atoms_move_out_from_slab_middle_A": [{"As": -0.15}, {"As": -0.11}]}, "ground_state": {"method": "r²SCAN", "program": "dft", "energy_above_hull_meV_per_atom": 0, "magnetic_order": "none"}, "notes_on_the_results": {"notes": ["The slab has no gap, because its faces have states of their own or charge passes between them. Moments or a larger reconstruction could open a gap and lower the energy.", "In the slab's middle the Fermi level lies 0.5 eV under the crystal's gap. In a thick crystal, charge would pass between the face and the inside and bend the bands, so the ionisation energy and the affinity may be too low by about as much.", "The band edges in HSE06 rest on its gap for the crystal, of 0.76 eV. In our tests on eight semiconductors of Ru or Ir, HSE06's gaps were 0.3 eV wider than measured on average, and r²SCAN's were the nearer in six.", "HSE06 was run on a mesh that is coarse for a slab with no gap, so its band edges are less sure.", "The cut breaks 7.0 Ir–As (2.45 Å) and 5.2 As–As (2.47 to 2.59 Å) bonds per nm², for the two new faces together.", "Another cut of this face gives 1.47 J/m².", "The remaining notes are on the crystal's structure and ground state.", "In r²SCAN, a gap as narrow as this crystal's is often half the real one, or less."]}, "run_times": {"this_property": ["The learned potential PET-OMat, first guess at the structure, which DFT may not use (16 atoms): 9 s on 4 vCPUs (AMD EPYC).", "The learned potential PET-OMat, screening and relaxations of candidate slabs, 4 runs: from 79 s (at most 128 atoms, 1 face) to 4.0 min (at most 128 atoms, 7 faces) on 16 vCPUs, summing to 8.8 min.", "r²SCAN single point, 27 runs: from 11 s (32 atoms, 48 k-points) to 6.5 min (96 atoms, 28 k-points, cell with vacuum) on 16 vCPUs (AMD EPYC), summing to 64 min.", "r²SCAN single point, 4 runs: from 11 s (16 atoms, 128 k-points) to 43 s (32 atoms, 9 k-points, cell with vacuum) on 4 vCPUs (AMD EPYC), summing to 2.0 min.", "r²SCAN relaxation in a fixed cell, 14 runs (cell with vacuum): from 26 s (32 atoms, 9 k-points, 6 steps) to 9.0 min (96 atoms, 15 k-points, 7 steps) on 16 vCPUs (AMD EPYC), summing to 44 min.", "HSE06 single point (16 atoms, 4×4×4 k-mesh): 33 s on 16 vCPUs (AMD EPYC).", "r²SCAN single point with band energies (16 atoms, 4×4×4 k-mesh, bands at 1 k-point): 8 s on 4 vCPUs (AMD EPYC).", "r²SCAN single point with band energies (48 atoms, 16 k-points, bands at 13 k-points, cell with vacuum): 70 s on 16 vCPUs (AMD EPYC).", "HSE06 single point, 5 runs (cell with vacuum): from 2.0 min (32 atoms, 9 k-points) to 15 min (64 atoms, 9 k-points) on 16 vCPUs (AMD EPYC), summing to 47 min.", "Together these used 44 vCPU-hours.", "These runs were for 6 cuts of its faces together."]}}